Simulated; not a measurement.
{"formula": "C14H8Mn2N12W", "space_group": "P-1", "property": "refractive index and optical absorption", "method": {"name": "r²SCAN+rVV10 by independent particles, moved to HSE06's gap, without excitons, local fields, phonons or spin–orbit coupling", "program": "dft", "known_error": "We have no test on magnets, and in our tests on 54 other crystals with direct gaps over 1.2 eV, it missed the refractive index measured below the gap by 3% on average."}, "notes": ["In a magnet one shift for all transitions is crude, and those within an ion's own shell, which colour many such crystals, are missing. If p, d or f levels of W form a band edge, spin–orbit coupling mixes them, which can brighten a weak or forbidden transition, though not one that parity forbids, and can shrink the spread between polarisations.", "The onsets share the error of HSE06's gap. In our tests on 44 magnetic insulators of 3d metals, HSE06 missed the measured gap, mostly an edge of absorption, by 0.7 eV on average, and was usually too wide.", "Coordinates of k are in the reciprocal axes of the conventional cell.", "The remaining notes are on the crystal's structure and ground state.", "Without a U, the gap in r²SCAN+rVV10 of a compound with moments on an open d shell can be several times too narrow.", "r²SCAN+rVV10 can choose the wrong magnetic order, or give one to a crystal that really has none."], "caution": "The crystal's structure or ground state is in some doubt; see the notes after the results.", "structure": {"cell": {"a": 9.721, "b": 9.786, "c": 10.752, "alpha": 95.15, "beta": 104.42, "gamma": 102.39}, "sites": [["Mn", "2i", 0.1142, 0.2339, 0.4719], ["Mn", "2i", 0.347, 0.7161, 0.1969], ["W", "2i", 0.4263, 0.7346, 0.7127], ["C", "2i", 0.0128, 0.6204, 0.1958], ["C", "2i", 0.0317, 0.6819, 0.0111], ["C", "2i", 0.0587, 0.9697, 0.2492], ["C", "2i", 0.0708, 0.9334, 0.3707], ["C", "2i", 0.1265, 0.3987, 0.8813], ["C", "2i", 0.1604, 0.1207, 0.7312], ["C", "2i", 0.2102, 0.7725, 0.6766], ["C", "2i", 0.2738, 0.5369, 0.6325], ["C", "2i", 0.3723, 0.7267, 0.8944], ["C", "2i", 0.3765, 0.1665, 0.1362], ["C", "2i", 0.3565, 0.7326, 0.5063], ["C", "2i", 0.3984, 0.2506, 0.3732], ["C", "2i", 0.4789, 0.4373, 0.2315], ["C", "2i", 0.4694, 0.9603, 0.7233], ["N", "2i", 0.0676, 0.1232, 0.6182], ["N", "2i", 0.0877, 0.0649, 0.8126], ["N", "2i", 0.0896, 0.7816, 0.6485], ["N", "2i", 0.111, 0.6705, 0.1275], ["N", "2i", 0.1119, 0.3592, 0.9974], ["N", "2i", 0.1865, 0.4327, 0.582], ["N", "2i", 0.2663, 0.1093, 0.0611], ["N", "2i", 0.2969, 0.2395, 0.4137], ["N", "2i", 0.3524, 0.7259, 0.9966], ["N", "2i", 0.3228, 0.7253, 0.3939], ["N", "2i", 0.4262, 0.531, 0.2054], ["N", "2i", 0.4964, 0.9166, 0.2615], ["H", "2i", 0.049, 0.6026, 0.2948], ["H", "2i", 0.0745, 0.7172, 0.933], ["H", "2i", 0.1399, 0.0143, 0.2022], ["H", "2i", 0.1389, 0.0604, 0.9079], ["H", "2i", 0.1682, 0.9389, 0.4474], ["H", "2i", 0.1956, 0.3598, 0.0752], ["H", "2i", 0.2321, 0.4369, 0.8653], ["H", "2i", 0.2782, 0.1555, 0.7555]], "relaxed_in": "r²SCAN+rVV10", "starting_structure": "a measured one from the Crystallography Open Database"}, "values": {"refractive_index_at_long_wavelengths": 1.81, "electronic_permittivity": 3.26, "refractive_index_at_589_nm": 1.86, "refractive_index_at_589_nm_by_polarisation": {"at 21° from b": 1.78, "at 12° from c": 1.88, "at 30° from a": 1.92}, "birefringence_at_long_wavelengths": 0.13, "birefringence_at_589_nm": 0.138, "abbe_number": 19, "onset_of_direct_absorption_at_1_per_μm_eV": 3.24, "onset_above_band_gap_eV": 0.16, "onset_of_direct_absorption_at_10_per_μm_eV": 4.07, "direct_absorption_at_589_nm_per_μm": 0, "efficiency_of_an_ideal_solar_cell_0.5_μm_thick_by_direct_absorption_percent": 2.4}, "ground_state": {"method": "r²SCAN+rVV10", "program": "dft", "energy_above_hull_meV_per_atom": 292, "magnetic_order": "antiferromagnetic"}, "notes_on_the_results": {"notes": ["Every transition is moved up by 1.02 eV, which makes the least direct gap 3.13 eV, as in HSE06. The band gap in HSE06 is 3.07 eV, and without phonons nothing is absorbed between the two.", "The transition across r²SCAN+rVV10's least direct gap, at the zone-boundary point k = (−0.5, 0.5, 0.5), is weak: its Kane energy 2|p|²/m is 0.03 eV, as a mean over polarisations. The first transition at that point whose mean Kane energy is 1 eV or more lies 3.03 eV higher.", "Some polarisation reaches 1 per μm at 3.17 eV, and at 3.48 eV all of them do, a spread of 0.30 eV. The first polarisation lies at 10° from c and the last at 44° from b, 86° apart.", "Up to 10 eV, the mean ε₂, smoothed by 0.1 eV, has peaks of 1.2 at 4.2 eV, 2.5 at 5.8 eV and 3.8 at 7.6 eV.", "Sunlight (AM1.5G) offers 1.5 mA/cm² above the band gap of 3.07 eV, of which a film 500 nm thick on a mirror, with no reflection at its front, absorbs 0.9 by direct transitions. With only the radiative loss of a perfect absorber with that gap, a film's efficiency would be 2.4%.", "The remaining notes are on the crystal's structure and ground state.", "The crystal's relaxation moved far from the starting structure."]}, "run_times": {"this_property": ["HSE06 single point with band energies (74 atoms, 6 k-points, bands at 6 k-points, spin-polarised): 2.2 min on 32 vCPUs (AMD EPYC).", "r²SCAN+rVV10 single point with independent-particle optics (74 atoms, 48 k-points, 407 bands, k·p interpolation between the k-points, spin-polarised): 8.6 min on 16 vCPUs (AMD EPYC).", "r²SCAN+rVV10 single point with independent-particle optics (74 atoms, 48 k-points, 1 k-point for the optics, 132 empty bands, spin-polarised): 8.0 min on 16 vCPUs (AMD EPYC).", "Together these used 5.6 vCPU-hours."]}}